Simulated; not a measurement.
{"formula": "Ti2GeSi", "space_group": "Amm2", "property": "phonon-limited electrical resistivity", "method": {"name": "Harmonic phonons and their coupling to the electrons by linear response in r²SCAN, without spin–orbit coupling, and then the Boltzmann equation, whose result our own script scales to the converged plasma energy", "program": "dft", "known_error": "In our tests it gave 0.35 to 1.6 times the measured resistivities of 37 compounds, and typically 0.85 times."}, "notes": ["Ge and Si are ordered here on sites with like surroundings, over which a real sample may mix them at random. The resistivity is the ordered model's. Scattering by disorder is left out, and can far outweigh the phonons', so the disordered alloy's may be many times higher.", "The mesh of phonons stands for a supercell 14 Å wide. The electrons' smearing of 0.4 eV, with which the phonons were calculated, can hide a weak charge-density wave. For the sums over the Fermi surface, the phonons and their coupling were interpolated onto a much denser mesh.", "The resistivity that is given without an axis is the inverse of the conductivity's mean over directions, the mean free path is a mean too, and the plasma energy a root mean square.", "In our tests on 20 superconductors, λ in r²SCAN was typically 1.5 times the value inferred from experiment."], "caution": "Some of these results are doubtful; see the notes after them.", "values": {"resistivity_300K_microohm_cm": 26, "resistivity_by_axis_300K_microohm_cm": {"a": 22, "b": 26, "c": 30}, "resistivity_rise_300K_percent_per_K": 0.4, "resistivity_77K_microohm_cm": 2.4, "resistivity_of_8nm_wire_along_best_of_three_axes_300K_microohm_cm": 48, "current_weighted_mean_free_path_300K_nm": 12, "drude_lifetime_300K_fs": 29, "electronic_thermal_conductivity_by_wiedemann_franz_300K_W_per_m_K": 29, "plasma_energy_eV": 2.6, "plasma_energy_by_axis_eV": {"a": 2.8, "b": 2.5, "c": 2.5}, "root_mean_square_fermi_speed_1e6_m_per_s": 0.37, "states_of_both_spins_at_fermi_level_per_eV_per_atom": 0.28, "electron_phonon_coupling_lambda": 0.15, "transport_electron_phonon_coupling": 0.16, "phonon_energy_below_which_half_of_the_transport_coupling_lies_meV": 27, "phonon_energy_below_which_half_of_the_resistivity_at_77K_lies_meV": 20}, "structure": {"cell": {"a": 3.633, "b": 3.563, "c": 9.473}, "sites": [["Ti", "2a", 0, 0, 0], ["Ti", "2b", 0.5, 0, 0.2858], ["Ge", "2a", 0, 0, 0.7285], ["Si", "2b", 0.5, 0, 0.5533]], "relaxed_in": "r²SCAN", "starting_structure": "a calculated one from the Alexandria database"}, "ground_state": {"method": "r²SCAN", "program": "dft", "energy_above_hull_meV_per_atom": 34, "magnetic_order": "none"}, "notes_on_the_results": {"notes": ["The density of states is averaged over much less than 0.1 eV, and a mean over that range differs from it.", "In μΩ cm, the resistivity is 1207 times the transport coupling, λ_tr, over the square of the plasma energy in eV, times 0.90 for how fully 300 K excites the phonons, and times 1.01 for the rest: the current favours the states that scatter least, and the bands change within kT of the Fermi level. The rise with temperature and the value at 77 K are by Ziman's formula, which at 77 K lay 10 to 80% above the full Boltzmann equation in our tests.", "The wire is a square one along a, the best of three directions at right angles, whose walls scatter every electron diffusely. Wires in other directions may differ: in our two tests on cubic metals, they gave up to 7% more in NiAl, and about twice as much in ReO₃.", "The mean free path isn't scaled to the converged plasma energy, and its convergence with the mesh for the Fermi surface wasn't checked. With an eighth of the points on the mesh for the Fermi surface, the resistivity comes out 1% lower, and the wire's differs by 1%. The full mesh's density of states is within 3% of the converged one. The phonons' own mesh wasn't refined. At q = (0, 0.5, 0.5), q = (0.5, 0, 0) and q = (0.5, 0, 1) in the reciprocal axes of the cell that is given, where a distortion would double the primitive cell, the phonons are merely interpolated, so an instability there could be missed."]}, "run_times": {"this_property": ["r²SCAN single point (4 atoms, 160 k-points): 5 s on 4 vCPUs (AMD EPYC).", "r²SCAN relaxation (4 atoms, 672 k-points, 3 steps): 10 s on 4 vCPUs (AMD EPYC).", "r²SCAN relaxation (4 atoms, 3,600 k-points, 3 steps): 14 s on 16 vCPUs (Intel Xeon).", "r²SCAN DFPT electron–phonon coupling with its ground state, Boltzmann resistivity and Eliashberg equations (4 atoms, 288 k-points, 36-point q-mesh, 7,776-point fine k- and q-mesh): 16 min on 16 vCPUs (AMD EPYC).", "Together these used 4.5 vCPU-hours."]}}